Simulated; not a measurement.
{"formula": "Zr2CuGa2", "space_group": "P4/mbm", "property": "plasma frequency and Fermi velocity", "method": {"name": "r²SCAN", "program": "The DFT code and BoltzTraP2 26.3.1", "known_error": "In our tests on 28 metals, its plasma frequencies missed the measured ones by 13% in the median and were mostly too high, most of all in the magnets Fe and FeSn, at 1.7 and 2.6 times the measured."}, "notes": ["BoltzTraP2 interpolated the bands from 125 irreducible k-points. The sums over the Fermi surface are at 300 K, without spin–orbit coupling. The plasma frequency is Drude's, unscreened. All electrons are taken to have one mean free path λ, which isn't calculated. Correlations that make electrons heavier are left out."], "values": {"plasma_frequency_eV": 2.68, "rms_fermi_velocity_1e5_m_per_s": 3.64, "resistivity_times_mean_free_path_1e-16_ohm_m2": 25.8, "lowest_plasma_frequency_eV": 2.24, "highest_plasma_frequency_eV": 3.41, "resistivity_times_mean_free_path_along_best_axis_1e-16_ohm_m2": 15.7, "resistivity_times_mean_free_path_along_worst_axis_1e-16_ohm_m2": 38.0}, "structure": {"cell": {"a": 6.453, "c": 4.223}, "sites": [["Zr", "4g", 0.1682, 0.6682, 0], ["Cu", "2b", 0, 0, 0.5], ["Ga", "4h", 0.3615, 0.8615, 0.5]], "relaxed_in": "r²SCAN", "starting_structure": "a calculated one from the Alexandria database"}, "ground_state": {"method": "r²SCAN", "program": "dft", "energy_above_hull_meV_per_atom": 70, "magnetic_order": "none"}, "notes_on_the_results": {"notes": ["The plasma frequency is 2.24 eV in the ab plane and 3.41 along c, with a root mean square of 2.68. On their own k-mesh, these sums have 0.37 states per eV and atom at the Fermi level.", "The resistivity times λ is 38.0 × 10⁻¹⁶ Ω m² in the ab plane and 15.7 along c, with a harmonic mean of 25.8.", "The remaining notes are on the crystal's structure and ground state.", "Another structure of this formula, one from Alexandria in space group C2/m, lies 64 meV per atom below the crystal."]}, "run_times": {"this_property": ["r²SCAN single point with band energies (10 atoms, 250 k-points, bands at 54 k-points): 30 s on 4 vCPUs (Intel Xeon).", "r²SCAN single point with band energies, 2 runs (10 atoms, 250 k-points): 10 s (bands at 125 k-points) and 13 s (bands at 320 k-points) on 16 vCPUs (Intel Xeon).", "BoltzTraP2, band interpolation and Boltzmann transport, 2 runs (10 atoms, 7 bands): 3 s (54 irreducible k-points) and 3 s (125 irreducible k-points) on 4 vCPUs (AMD EPYC).", "Together these used 8.5 vCPU-minutes."]}}